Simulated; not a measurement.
{"formula": "Hf3CoRh2", "space_group": "P4/mmm", "property": "magnetic ground state among collinear orders", "method": {"name": "r²SCAN", "program": "dft", "known_error": "On metals of V to Ni other than oxides and halides in our tests, it told rightly whether a magnet has a net moment or is an antiferromagnet in 82 of 96, made strong magnets' net moments 14% too large on average, and gave moments to 13 of 22 that have no magnetic order. Its competing phases and elements may have used any of our builds. Put on one zero, their energies agreed within 0.13 meV per atom in nine of ten, but about one magnetic run in fifty ended in another state."}, "notes": ["The moments are spins alone, and a site's is that within a sphere whose radius is about 0.4 of its atom's shortest bond.", "A label such as Hf2 counts that element's sites, in the structure's order.", "The values with spin–orbit coupling rest on a further run, with no atom moved and the spins started along c. All the others leave it out.", "r²SCAN puts the magnetic metals Cr, Fe and Co too low in energy beside many of their compounds, so one that has been made can seem unstable, most of all where that element is among its competing phases.", "Plain r²SCAN's moments in the antiferromagnetic metals that we tested were about right where the measured ones are large, but 1 to 2 μB too high where those are about 2 μB or less. Plain r²SCAN also gives moments, small or large, to many metals that have no magnetic order."], "caution": "Some of these results are doubtful; see the notes after them.", "structure": {"cell": {"a": 3.24, "c": 9.619}, "sites": [["Hf", "1a", 0, 0, 0], ["Hf", "2g", 0, 0, 0.3383], ["Co", "1d", 0.5, 0.5, 0.5], ["Rh", "2h", 0.5, 0.5, 0.1659]], "relaxed_in": "r²SCAN", "starting_structure": "a calculated one from the Alexandria database"}, "values": {"magnetic_order": "antiferromagnetic", "kind_of_order_is_decided_in_this_method": true, "net_moment_μB_per_formula_unit": 0.0, "site_moments_μB": {"Hf2": [0.05, -0.05], "Co": [1.62, -1.62], "Rh": [0.07, -0.07]}, "with_spin_orbit": {"sizes_of_spin_moments_μB": {"Co": 1.62}}, "without_it_on_the_same_k_points": {"sizes_of_spin_moments_μB": {"Co": 1.62}}, "list_of_orders": [{"order": "the ground state's order (spins opposed in none of the Co–Co pairs at 3.25 Å and all at 9.56 Å)", "energy_meV_per_magnetic_atom": -3.1}, {"order": "spins opposed in none of the Co–Co pairs at 3.25 Å and half at 9.56 Å", "energy_meV_per_magnetic_atom": -1.8}, {"order": "parallel spins", "energy_meV_per_magnetic_atom": 0}, {"order": "spins opposed in 1/4 of the Co–Co pairs at 3.25 Å and none at 9.56 Å", "energy_meV_per_magnetic_atom": 15.6}, {"order": "spins opposed in all of the Co–Co pairs at 3.25 Å and none at 9.56 Å", "energy_meV_per_magnetic_atom": 50}]}, "ground_state": {"method": "r²SCAN", "program": "dft", "energy_above_hull_meV_per_atom": 36}, "notes_on_the_results": {"notes": ["By their coarse meshes of k-points, the list's energies can be several meV off.", "Spins are parallel out to 9.16 Å, and opposed in all of the Co–Co pairs at 9.62 Å and in none at 9.72 Å. The spins form alternating (001) layers, 9.6 Å apart.", "This is the lowest state found from ten collinear starts. The list's distances and energies, per Co, are from rougher runs with fewer k-points, on the structure relaxed from parallel spins. With the two compared states relaxed and with the full k-points, this state lies 7.3 meV per Co below parallel spins. The list leaves out further states, from +18.1 up."]}}